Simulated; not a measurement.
{"series": "on Si(100)-(2×1), with one H on each dimer atom: SiMeL₃ binds at Si–H and loses L as HL", "what_changes": "the ligand L", "about": "These values are gathered from the members' own records, and the series may have further members that aren't given here. A pair of members is compared in the methods that have both. The methods disagree on it if two put it in opposite orders, each by more than any stated margin, and it's otherwise too close to tell if one is within that margin. Signs are counted likewise. A percentage is null where the mean size is within the margin. Agreement between methods doesn't show that they're right.", "quantities": [{"quantity": "the barrier from the lowest earlier minimum on the surface to the saddle, in eV", "methods_and_checks": ["Plane-wave PAW DFT on slabs in VASP 6.6.1, with no zero-point terms. A learned potential proposed the structures, r²SCAN+rVV10 converged them, and any other method is a single point on those. This sort of step hasn't been checked against measurements. Where 17 of our saddles' energies from the gas were set against experiments, mostly for small molecules on silicon and metals, r²SCAN+rVV10 was off by 0.38 eV on average (70% of their mean size), and too low in 16. On the same structures the error was 0.30 eV (55%) in rev-vdW-DF2, 0.28 eV (51%) in RPBE. These checks, and any counts of repeated searches, are from calculations in our DFT code, another code. On our DFT code's structures for 81 cases, VASP's barriers and energies differed from that code's by a mean 0.016 eV in r²SCAN+rVV10 (1.4% of their mean size), by 0.009 eV or less in HSE06-D3(BJ) and RPBE (under 1%), and by 0.031 eV in rev-vdW-DF2 (3%). In the 38 quickest of 64 cases that were repeated whole, r²SCAN+rVV10's values differed by a median 0.013 eV (1%). But three of those searches ended with another path or site, and had values up to fourfold, or 1.5 eV, apart. RPBE has no dispersion term, so can put a state that dispersion binds, as it does a large adsorbed molecule, far too high. The methods' agreement is therefore also counted without it. A value “on a cluster” is a hybrid's on the slab, corrected to the named method on a cluster that is cut from it, and so isn't independent of that hybrid's."], "members": [{"member": "Cl", "r²SCAN+rVV10": 1.94, "CCSD(T) on a cluster": 2.21, "HSE06-D3(BJ)": 1.91, "rev-vdW-DF2": 1.74, "RPBE": 2.34, "ωB97M-V on a cluster": 2.17}, {"member": "H", "note": "Its own record lists a doubt.", "r²SCAN+rVV10": 2.42, "CCSD(T) on a cluster": 2.77, "HSE06-D3(BJ)": 2.39, "rev-vdW-DF2": 2.34, "RPBE": 2.64, "ωB97M-V on a cluster": 2.74}, {"member": "NMe₂", "r²SCAN+rVV10": 1.53, "HSE06-D3(BJ)": 1.46, "rev-vdW-DF2": 1.4, "RPBE": 2.05, "ωB97M-V on a cluster": 1.64}], "agreement": {"margin": 0.03, "all methods but CCSD(T) on a cluster and RPBE and ωB97M-V on a cluster": {"on_each_member's_sign": {"agree": 3, "disagree": 0}, "on_each_pair's_order": {"agree": 3, "disagree": 0}}, "all methods": {"on_each_member's_sign": {"agree": 3, "disagree": 0}, "on_each_pair's_order": {"agree": 3, "disagree": 0}}, "HSE06-D3(BJ) against r²SCAN+rVV10": {"on_each_member's_sign": {"agree": 3, "disagree": 0}, "on_each_pair's_order": {"agree": 3, "disagree": 0}, "mean_difference": -0.0433, "mean_absolute_difference_as_percent_of_the_mean_size": 2.2, "mean_absolute_difference_in_changes_between_members_as_percent_of_their_mean_size": 4.5}, "rev-vdW-DF2 against r²SCAN+rVV10": {"on_each_member's_sign": {"agree": 3, "disagree": 0}, "on_each_pair's_order": {"agree": 3, "disagree": 0}, "mean_difference": -0.137, "mean_absolute_difference_as_percent_of_the_mean_size": 7.0, "mean_absolute_difference_in_changes_between_members_as_percent_of_their_mean_size": 13.5}, "RPBE against r²SCAN+rVV10": {"on_each_member's_sign": {"agree": 3, "disagree": 0}, "on_each_pair's_order": {"agree": 3, "disagree": 0}, "mean_difference": 0.38, "mean_absolute_difference_as_percent_of_the_mean_size": 19.4, "mean_absolute_difference_in_changes_between_members_as_percent_of_their_mean_size": 33.7}, "ωB97M-V on a cluster against r²SCAN+rVV10": {"on_each_member's_sign": {"agree": 3, "disagree": 0}, "on_each_pair's_order": {"agree": 3, "disagree": 0}, "mean_difference": 0.22, "mean_absolute_difference_as_percent_of_the_mean_size": 11.2, "mean_absolute_difference_in_changes_between_members_as_percent_of_their_mean_size": 23.6}, "CCSD(T) on a cluster against r²SCAN+rVV10": {"on_each_member's_sign": {"agree": 2, "disagree": 0}, "on_each_pair's_order": {"agree": 1, "disagree": 0}, "mean_difference": 0.31, "mean_absolute_difference_as_percent_of_the_mean_size": 14.2, "mean_absolute_difference_in_changes_between_members_as_percent_of_their_mean_size": 16.7}}}, {"quantity": "the largest rise on the whole way from the reactants to the products, any desorption included, in eV", "methods_and_checks": ["Plane-wave PAW DFT on slabs in VASP 6.6.1, with no zero-point terms. A learned potential proposed the structures, r²SCAN+rVV10 converged them, and any other method is a single point on those. This sort of step hasn't been checked against measurements. Where 17 of our saddles' energies from the gas were set against experiments, mostly for small molecules on silicon and metals, r²SCAN+rVV10 was off by 0.38 eV on average (70% of their mean size), and too low in 16. On the same structures the error was 0.30 eV (55%) in rev-vdW-DF2, 0.28 eV (51%) in RPBE. These checks, and any counts of repeated searches, are from calculations in our DFT code, another code. On our DFT code's structures for 81 cases, VASP's barriers and energies differed from that code's by a mean 0.016 eV in r²SCAN+rVV10 (1.4% of their mean size), by 0.009 eV or less in HSE06-D3(BJ) and RPBE (under 1%), and by 0.031 eV in rev-vdW-DF2 (3%). In the 38 quickest of 64 cases that were repeated whole, r²SCAN+rVV10's values differed by a median 0.013 eV (1%). But three of those searches ended with another path or site, and had values up to fourfold, or 1.5 eV, apart. RPBE has no dispersion term, so can put a state that dispersion binds, as it does a large adsorbed molecule, far too high. The methods' agreement is therefore also counted without it. A value “on a cluster” is a hybrid's on the slab, corrected to the named method on a cluster that is cut from it, and so isn't independent of that hybrid's."], "members": [{"member": "Cl", "r²SCAN+rVV10": 1.94, "CCSD(T) on a cluster": 2.21, "HSE06-D3(BJ)": 1.91, "rev-vdW-DF2": 1.74, "RPBE": 2.68, "ωB97M-V on a cluster": 2.17}, {"member": "H", "note": "Its own record lists a doubt.", "r²SCAN+rVV10": 2.42, "CCSD(T) on a cluster": 2.77, "HSE06-D3(BJ)": 2.39, "rev-vdW-DF2": 2.34, "RPBE": 2.81, "ωB97M-V on a cluster": 2.74}, {"member": "NMe₂", "r²SCAN+rVV10": 1.53, "HSE06-D3(BJ)": 1.46, "rev-vdW-DF2": 1.4, "RPBE": 2.51, "ωB97M-V on a cluster": 1.64}], "agreement": {"margin": 0.03, "all methods but CCSD(T) on a cluster and RPBE and ωB97M-V on a cluster": {"on_each_member's_sign": {"agree": 3, "disagree": 0}, "on_each_pair's_order": {"agree": 3, "disagree": 0}}, "all methods": {"on_each_member's_sign": {"agree": 3, "disagree": 0}, "on_each_pair's_order": {"agree": 3, "disagree": 0}}, "HSE06-D3(BJ) against r²SCAN+rVV10": {"on_each_member's_sign": {"agree": 3, "disagree": 0}, "on_each_pair's_order": {"agree": 3, "disagree": 0}, "mean_difference": -0.0433, "mean_absolute_difference_as_percent_of_the_mean_size": 2.2, "mean_absolute_difference_in_changes_between_members_as_percent_of_their_mean_size": 4.5}, "rev-vdW-DF2 against r²SCAN+rVV10": {"on_each_member's_sign": {"agree": 3, "disagree": 0}, "on_each_pair's_order": {"agree": 3, "disagree": 0}, "mean_difference": -0.137, "mean_absolute_difference_as_percent_of_the_mean_size": 7.0, "mean_absolute_difference_in_changes_between_members_as_percent_of_their_mean_size": 13.5}, "RPBE against r²SCAN+rVV10": {"on_each_member's_sign": {"agree": 3, "disagree": 0}, "on_each_pair's_order": {"agree": 3, "disagree": 0}, "mean_difference": 0.703, "mean_absolute_difference_as_percent_of_the_mean_size": 35.8, "mean_absolute_difference_in_changes_between_members_as_percent_of_their_mean_size": 66.3}, "ωB97M-V on a cluster against r²SCAN+rVV10": {"on_each_member's_sign": {"agree": 3, "disagree": 0}, "on_each_pair's_order": {"agree": 3, "disagree": 0}, "mean_difference": 0.22, "mean_absolute_difference_as_percent_of_the_mean_size": 11.2, "mean_absolute_difference_in_changes_between_members_as_percent_of_their_mean_size": 23.6}, "CCSD(T) on a cluster against r²SCAN+rVV10": {"on_each_member's_sign": {"agree": 2, "disagree": 0}, "on_each_pair's_order": {"agree": 1, "disagree": 0}, "mean_difference": 0.31, "mean_absolute_difference_as_percent_of_the_mean_size": 14.2, "mean_absolute_difference_in_changes_between_members_as_percent_of_their_mean_size": 16.7}}}, {"quantity": "the saddle's energy from the gas, in eV", "methods_and_checks": ["Plane-wave PAW DFT on slabs in VASP 6.6.1, with no zero-point terms. A learned potential proposed the structures, r²SCAN+rVV10 converged them, and any other method is a single point on those. This sort of step hasn't been checked against measurements. Where 17 of our saddles' energies from the gas were set against experiments, mostly for small molecules on silicon and metals, r²SCAN+rVV10 was off by 0.38 eV on average (70% of their mean size), and too low in 16. On the same structures the error was 0.30 eV (55%) in rev-vdW-DF2, 0.28 eV (51%) in RPBE. These checks, and any counts of repeated searches, are from calculations in our DFT code, another code. On our DFT code's structures for 81 cases, VASP's barriers and energies differed from that code's by a mean 0.016 eV in r²SCAN+rVV10 (1.4% of their mean size), by 0.009 eV or less in HSE06-D3(BJ) and RPBE (under 1%), and by 0.031 eV in rev-vdW-DF2 (3%). In the 38 quickest of 64 cases that were repeated whole, r²SCAN+rVV10's values differed by a median 0.013 eV (1%). But three of those searches ended with another path or site, and had values up to fourfold, or 1.5 eV, apart. RPBE has no dispersion term, so can put a state that dispersion binds, as it does a large adsorbed molecule, far too high. The methods' agreement is therefore also counted without it. A value “on a cluster” is a hybrid's on the slab, corrected to the named method on a cluster that is cut from it, and so isn't independent of that hybrid's."], "members": [{"member": "Cl", "r²SCAN+rVV10": 1.61, "CCSD(T) on a cluster": 1.79, "HSE06-D3(BJ)": 1.45, "rev-vdW-DF2": 1.39, "RPBE": 2.68, "ωB97M-V on a cluster": 1.73}, {"member": "H", "note": "Its own record lists a doubt.", "r²SCAN+rVV10": 2.2, "CCSD(T) on a cluster": 2.46, "HSE06-D3(BJ)": 2.06, "rev-vdW-DF2": 2.08, "RPBE": 2.81, "ωB97M-V on a cluster": 2.42}, {"member": "NMe₂", "r²SCAN+rVV10": 0.97, "HSE06-D3(BJ)": 0.81, "rev-vdW-DF2": 0.84, "RPBE": 2.51, "ωB97M-V on a cluster": 1.02}], "agreement": {"margin": 0.03, "all methods but CCSD(T) on a cluster and RPBE and ωB97M-V on a cluster": {"on_each_member's_sign": {"agree": 3, "disagree": 0}, "on_each_pair's_order": {"agree": 3, "disagree": 0}}, "all methods": {"on_each_member's_sign": {"agree": 3, "disagree": 0}, "on_each_pair's_order": {"agree": 3, "disagree": 0}}, "HSE06-D3(BJ) against r²SCAN+rVV10": {"on_each_member's_sign": {"agree": 3, "disagree": 0}, "on_each_pair's_order": {"agree": 3, "disagree": 0}, "mean_difference": -0.153, "mean_absolute_difference_as_percent_of_the_mean_size": 9.6, "mean_absolute_difference_in_changes_between_members_as_percent_of_their_mean_size": 1.6}, "rev-vdW-DF2 against r²SCAN+rVV10": {"on_each_member's_sign": {"agree": 3, "disagree": 0}, "on_each_pair's_order": {"agree": 3, "disagree": 0}, "mean_difference": -0.157, "mean_absolute_difference_as_percent_of_the_mean_size": 9.8, "mean_absolute_difference_in_changes_between_members_as_percent_of_their_mean_size": 8.1}, "RPBE against r²SCAN+rVV10": {"on_each_member's_sign": {"agree": 3, "disagree": 0}, "on_each_pair's_order": {"agree": 3, "disagree": 0}, "mean_difference": 1.07, "mean_absolute_difference_as_percent_of_the_mean_size": 67.4, "mean_absolute_difference_in_changes_between_members_as_percent_of_their_mean_size": 75.6}, "ωB97M-V on a cluster against r²SCAN+rVV10": {"on_each_member's_sign": {"agree": 3, "disagree": 0}, "on_each_pair's_order": {"agree": 3, "disagree": 0}, "mean_difference": 0.13, "mean_absolute_difference_as_percent_of_the_mean_size": 8.2, "mean_absolute_difference_in_changes_between_members_as_percent_of_their_mean_size": 13.8}, "CCSD(T) on a cluster against r²SCAN+rVV10": {"on_each_member's_sign": {"agree": 2, "disagree": 0}, "on_each_pair's_order": {"agree": 1, "disagree": 0}, "mean_difference": 0.22, "mean_absolute_difference_as_percent_of_the_mean_size": 11.5, "mean_absolute_difference_in_changes_between_members_as_percent_of_their_mean_size": 13.6}}}, {"quantity": "the adsorption energy, in eV", "methods_and_checks": ["Plane-wave PAW DFT on slabs in VASP 6.6.1, with no zero-point terms. A learned potential proposed the structures, r²SCAN+rVV10 converged them, and any other method is a single point on those. This sort of step hasn't been checked against measurements. Where 17 of our saddles' energies from the gas were set against experiments, mostly for small molecules on silicon and metals, r²SCAN+rVV10 was off by 0.38 eV on average (70% of their mean size), and too low in 16. On the same structures the error was 0.30 eV (55%) in rev-vdW-DF2, 0.28 eV (51%) in RPBE. These checks, and any counts of repeated searches, are from calculations in our DFT code, another code. On our DFT code's structures for 81 cases, VASP's barriers and energies differed from that code's by a mean 0.016 eV in r²SCAN+rVV10 (1.4% of their mean size), by 0.009 eV or less in HSE06-D3(BJ) and RPBE (under 1%), and by 0.031 eV in rev-vdW-DF2 (3%). In the 38 quickest of 64 cases that were repeated whole, r²SCAN+rVV10's values differed by a median 0.013 eV (1%). But three of those searches ended with another path or site, and had values up to fourfold, or 1.5 eV, apart. RPBE has no dispersion term, so can put a state that dispersion binds, as it does a large adsorbed molecule, far too high. The methods' agreement is therefore also counted without it. A value “on a cluster” is a hybrid's on the slab, corrected to the named method on a cluster that is cut from it, and so isn't independent of that hybrid's."], "members": [{"member": "Cl", "r²SCAN+rVV10": -0.32, "CCSD(T) on a cluster": -0.42, "HSE06-D3(BJ)": -0.46, "rev-vdW-DF2": -0.35, "RPBE": 0.34, "ωB97M-V on a cluster": -0.44}, {"member": "H", "note": "Its own record lists a doubt.", "r²SCAN+rVV10": -0.22, "CCSD(T) on a cluster": -0.31, "HSE06-D3(BJ)": -0.33, "rev-vdW-DF2": -0.26, "RPBE": 0.17, "ωB97M-V on a cluster": -0.31}, {"member": "NMe₂", "r²SCAN+rVV10": -0.56, "HSE06-D3(BJ)": -0.65, "rev-vdW-DF2": -0.56, "RPBE": 0.46, "ωB97M-V on a cluster": -0.62}], "agreement": {"margin": 0.03, "all methods but CCSD(T) on a cluster and RPBE and ωB97M-V on a cluster": {"on_each_member's_sign": {"agree": 3, "disagree": 0}, "on_each_pair's_order": {"agree": 3, "disagree": 0}}, "all methods": {"on_each_member's_sign": {"agree": 0, "disagree": 3}, "on_each_pair's_order": {"agree": 0, "disagree": 3}}, "HSE06-D3(BJ) against r²SCAN+rVV10": {"on_each_member's_sign": {"agree": 3, "disagree": 0}, "on_each_pair's_order": {"agree": 3, "disagree": 0}, "mean_difference": -0.113, "mean_absolute_difference_as_percent_of_the_mean_size": 30.9, "mean_absolute_difference_in_changes_between_members_as_percent_of_their_mean_size": 14.7}, "rev-vdW-DF2 against r²SCAN+rVV10": {"on_each_member's_sign": {"agree": 3, "disagree": 0}, "on_each_pair's_order": {"agree": 3, "disagree": 0}, "mean_difference": -0.0233, "mean_absolute_difference_as_percent_of_the_mean_size": 6.4, "mean_absolute_difference_in_changes_between_members_as_percent_of_their_mean_size": 11.8}, "RPBE against r²SCAN+rVV10": {"on_each_member's_sign": {"agree": 0, "disagree": 3}, "on_each_pair's_order": {"agree": 0, "disagree": 3}, "mean_difference": 0.69, "mean_absolute_difference_as_percent_of_the_mean_size": 188.2, "mean_absolute_difference_in_changes_between_members_as_percent_of_their_mean_size": 185.3}, "ωB97M-V on a cluster against r²SCAN+rVV10": {"on_each_member's_sign": {"agree": 3, "disagree": 0}, "on_each_pair's_order": {"agree": 3, "disagree": 0}, "mean_difference": -0.09, "mean_absolute_difference_as_percent_of_the_mean_size": 24.5, "mean_absolute_difference_in_changes_between_members_as_percent_of_their_mean_size": 17.6}, "CCSD(T) on a cluster against r²SCAN+rVV10": {"on_each_member's_sign": {"agree": 2, "disagree": 0}, "on_each_pair's_order": {"agree": 1, "disagree": 0}, "mean_difference": -0.095, "mean_absolute_difference_as_percent_of_the_mean_size": 35.2, "mean_absolute_difference_in_changes_between_members_as_percent_of_their_mean_size": 10.0}}}, {"quantity": "the reaction energy, in eV", "methods_and_checks": ["Plane-wave PAW DFT on slabs in VASP 6.6.1, with no zero-point terms. A learned potential proposed the structures, r²SCAN+rVV10 converged them, and any other method is a single point on those. This sort of step hasn't been checked against measurements. Where 17 of our saddles' energies from the gas were set against experiments, mostly for small molecules on silicon and metals, r²SCAN+rVV10 was off by 0.38 eV on average (70% of their mean size), and too low in 16. On the same structures the error was 0.30 eV (55%) in rev-vdW-DF2, 0.28 eV (51%) in RPBE. These checks, and any counts of repeated searches, are from calculations in our DFT code, another code. On our DFT code's structures for 81 cases, VASP's barriers and energies differed from that code's by a mean 0.016 eV in r²SCAN+rVV10 (1.4% of their mean size), by 0.009 eV or less in HSE06-D3(BJ) and RPBE (under 1%), and by 0.031 eV in rev-vdW-DF2 (3%). In the 38 quickest of 64 cases that were repeated whole, r²SCAN+rVV10's values differed by a median 0.013 eV (1%). But three of those searches ended with another path or site, and had values up to fourfold, or 1.5 eV, apart. RPBE has no dispersion term, so can put a state that dispersion binds, as it does a large adsorbed molecule, far too high. The methods' agreement is therefore also counted without it. A value “on a cluster” is a hybrid's on the slab, corrected to the named method on a cluster that is cut from it, and so isn't independent of that hybrid's."], "members": [{"member": "Cl", "r²SCAN+rVV10": 0.57, "CCSD(T) on a cluster": 0.43, "HSE06-D3(BJ)": 0.29, "rev-vdW-DF2": 0.43, "RPBE": 0.99, "ωB97M-V on a cluster": 0.48}, {"member": "H", "note": "Its own record lists a doubt.", "r²SCAN+rVV10": -0.19, "CCSD(T) on a cluster": -0.2, "HSE06-D3(BJ)": -0.31, "rev-vdW-DF2": -0.28, "RPBE": 0.11, "ωB97M-V on a cluster": -0.15}, {"member": "NMe₂", "r²SCAN+rVV10": 0.12, "HSE06-D3(BJ)": -0.14, "rev-vdW-DF2": 0.03, "RPBE": 0.83, "ωB97M-V on a cluster": 0.1}], "agreement": {"margin": 0.03, "all methods but CCSD(T) on a cluster and RPBE and ωB97M-V on a cluster": {"on_each_member's_sign": {"agree": 2, "disagree": 1}, "on_each_pair's_order": {"agree": 3, "disagree": 0}}, "all methods": {"on_each_member's_sign": {"agree": 1, "disagree": 2}, "on_each_pair's_order": {"agree": 3, "disagree": 0}}, "HSE06-D3(BJ) against r²SCAN+rVV10": {"on_each_member's_sign": {"agree": 2, "disagree": 1}, "on_each_pair's_order": {"agree": 3, "disagree": 0}, "mean_difference": -0.22, "mean_absolute_difference_as_percent_of_the_mean_size": 75.0, "mean_absolute_difference_in_changes_between_members_as_percent_of_their_mean_size": 21.1}, "rev-vdW-DF2 against r²SCAN+rVV10": {"on_each_member's_sign": {"agree": 2, "disagree": 0, "too_close_to_tell": 1}, "on_each_pair's_order": {"agree": 3, "disagree": 0}, "mean_difference": -0.107, "mean_absolute_difference_as_percent_of_the_mean_size": 36.4, "mean_absolute_difference_in_changes_between_members_as_percent_of_their_mean_size": 6.6}, "RPBE against r²SCAN+rVV10": {"on_each_member's_sign": {"agree": 2, "disagree": 1}, "on_each_pair's_order": {"agree": 3, "disagree": 0}, "mean_difference": 0.477, "mean_absolute_difference_as_percent_of_the_mean_size": 162.5, "mean_absolute_difference_in_changes_between_members_as_percent_of_their_mean_size": 53.9}, "ωB97M-V on a cluster against r²SCAN+rVV10": {"on_each_member's_sign": {"agree": 3, "disagree": 0}, "on_each_pair's_order": {"agree": 3, "disagree": 0}, "mean_difference": -0.0233, "mean_absolute_difference_as_percent_of_the_mean_size": 17.0, "mean_absolute_difference_in_changes_between_members_as_percent_of_their_mean_size": 17.1}, "CCSD(T) on a cluster against r²SCAN+rVV10": {"on_each_member's_sign": {"agree": 2, "disagree": 0}, "on_each_pair's_order": {"agree": 1, "disagree": 0}, "mean_difference": -0.075, "mean_absolute_difference_as_percent_of_the_mean_size": 19.7, "mean_absolute_difference_in_changes_between_members_as_percent_of_their_mean_size": 17.1}}}]}